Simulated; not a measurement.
{"defect": "a dangling bond on Si, backed by three C", "passivant": "B in place of the Si", "place": "0.9 Å into the 4H-SiC from interface 1, the Si face, (0001), of 4H-SiC under Al₂O₃", "stack": "Al₂O₃ on 4H-SiC(0001)", "series": ["one dangling bond's passivants (at H151, a dangling bond on Si, backed by three C) in a stack of Al₂O₃ on 4H-SiC(0001), by the passivant"], "model": "The clean cell has 285 atoms and is 11.1 × 11.1 Å in the plane. It repeats 12 Å of 4H-SiC and 12 Å of amorphous Al₂O₃, with no vacuum. The cell is a periodic stack of 12 Å of 4H-SiC(0001), at its own r²SCAN lattice in the plane, and 12 Å of amorphous Al₂O₃, of about 3.1 g/cm³. The channel's two faces have 13 Si–O, 7 C–Al, 6 C–O, 2 C–H and 2 Si–H bonds. The film has just enough oxygen to close every shell. The learned potentials NEP89 and PET-MAD melted the film and cooled it over about 90 ps, with restraints that kept the faces' chosen bonds, the layers and a small dipole, and kept it from crystallising. It was chosen from several such quenches for a clean gap and a weak field in the channel, in r²SCAN. r²SCAN made and undid 12 defects in it, to let it settle, and relaxed its atoms and its period. A real interface has many local structures, and this is only one model. The disorder of so small a cell leaves a built-in field of about 0.9 V/nm in the film, in HSE06, which shifts its levels with depth.", "method": "Plane-wave PAW DFT in our DFT code, with waves that fade out about a cutoff of 510 eV and end at 561, the one k-point (¼, ¼, ¼) and 0.01 eV of Gaussian smearing. The meta-GGA r²SCAN and the screened hybrid HSE06 each relaxed all the atoms, at a fixed lattice. The learned potential PET-MAD, which knows no charge, relaxed 10 starts of the bare defect and 16 with the passivant, and proposed their forms. Rough neutral single points, and then the relaxed states' orbitals, suggested which charges could be stable with the Fermi level between about -1.6 and 3.8 eV on HSE06's scale below. No charge past ±4 was tried, nor past ±2 in a cell that differs from the clean one only by an O atom or an added H. r²SCAN relaxed the likeliest forms, and any that were built by rule, with the charge +1, 0 or −1 when bare and +2, 0 or −2 with the passivant. HSE06 relaxed the lowest of them, and further starts. Each charge's lowest state was then solved again with a free spin and a search for lower electronic states. A charge counts only if it stays at the defect, and its periodic images are removed by this study's own solution of Komsa and Pasquarello's model for layered dielectrics. The single points are only of the charges that HSE06 holds. So small a cell can't show a shallow level. A layer's band edges are calculated apart, in the same functional on a k-mesh, and lined up by the potential at its inner atoms. They are the bulk material's, and lack a thin layer's confinement, though a monolayer's are those of the lone sheet. A crystal's have r²SCAN's shift from spin–orbit coupling, which nothing else has, and a glass's lie in the tails of its bands. No energy has vibrations or temperature.", "known_errors": "Against 10 measured activation energies of H₂'s reaction with dangling bonds and of the H's loss, with zero-point terms, HSE06 was 0.35 eV off on average (16% of their size). That missed our marks, but beat predicting no change between like cases. The others' mean misses were: HISS 0.36 eV (17%), r²SCAN 0.39 eV (18%). At the Si and Ge of a channel, its barriers counted from H₂ in the gas were on average 0.33 eV too low (21%), and its energies to free an H atom 0.48 eV too high (18%). Some of the measured barriers count from H₂ dissolved in the oxide, which could move that first error by 0.1 eV (6%) either way. Those are all in Si, SiGe, SiC or SiO₂, and no other material's, passivant's or step's energy was checked. r²SCAN's anharmonic X–H stretches were on average 2.6% from 12 measured ones, some of them on free surfaces. That failed our check, as it did no better between like cases than predicting no change. Against 10 measured levels of dangling bonds at Si and SiC under SiO₂, HSE06 was 0.58 eV off on average (28% of the gap). That failed our check, as it did no better between like cases than predicting no change. On Si its +1/0 levels were on average 0.31 eV too low (28%), and its 0/−1 levels 0.13 eV too high (12%). On SiC those of a C adatom over a second-layer C, which may not be the measured centre, were 2.01 eV too high (62%). On the hollow site, which was tried afterwards, its +1/0 level was 0.43 eV too low (13%), and its 0/−1 level 0.92 eV too high (28%). Against 46 measured levels of main-group defects in bulk crystals, placed in the middle of such stacks' channels, HSE06 gave a value for 43, and was 0.13 eV off on average (7% of the gap). That missed our marks, but beat predicting no change between like cases. Against 24 measured levels of transition metals placed likewise, HSE06 was 0.18 eV off on average (13% of the gap). That passed our check. Against 9 measured levels in insulators, which are less surely assigned, HSE06 gave a value for 7, and was 0.54 eV off on average (8% of the insulator's calculated gap), mostly too low. That missed our marks, but beat predicting no change between like cases. Against 36 measured valence offsets at insulators, HSE06 was 0.73 eV off on average (36% of their size), mostly too low. That missed our marks, but beat predicting no change between like cases. HSE06's isotropic hyperfine couplings were a median of 22% from 9 measured ones. That missed our marks, but beat predicting no change between like cases. This stack's HSE06 barrier for holes from 4H-SiC into amorphous Al₂O₃, at its (0001) face, is 0.25 eV (14%) under one laboratory's measurement. This stack's HSE06 barrier for electrons from 4H-SiC into amorphous Al₂O₃, at its (0001) face, is 0.89 eV (57%) under one laboratory's measurement. A 4×4 k-mesh moved r²SCAN's formation energies of seven defects by up to 0.03 eV (about 1%) in a stack on Si that is 12 Å wide, and a Si vacancy's by 0.18 eV (about 5%) in one of 11 Å. The search for forms had one round unless the method says two, and it can miss a lower one, above all in a glass. After one round, a harder search put some charge over 0.1 eV lower in r²SCAN in 18 of 70 random defects, by 0.55 eV on average (19% of those formation energies) and up to 1.3. After two, a third round did so in 8 of 50 others, by 0.47 eV on average (23% of those formation energies) and up to 1.0. A state with fewer than two unpaired electrons had our DFT code's light search for lower electronic states, and its standard one lowered none of 180 such states. In 139 defects, VASP's r²SCAN levels on the same structures differed by 0.02 eV on average (0.8% of the first layer's HSE06 gap). In 73 cases drawn at random, a wider search from another seed found a passivated form over 0.1 eV lower in r²SCAN for 21, by up to 3.44 eV (74% of its binding energy). In 69 cases, VASP's r²SCAN binding energy on the same structures differed by 0.03 eV on average (0.5%).", "notes": ["With the passivant: Other charges were tried only in r²SCAN, which gave none that HSE06 took up. This cell can't show a shallow level."], "conventions": "Edges, levels and orbitals count from each functional's own valence edge of 4H-SiC, where that layer comes nearest to the bare defect. A built-in field makes that edge vary with depth, which moves any energy that changes the charge. A binding energy is what it takes to remove the passivant, and a reaction energy is negative where passivation gives energy off. A solid element has its r²SCAN structure, a dense k-mesh, and no spin unless it's Cr, Mn, Fe, Co or Ni. An energy at an edge or at mid-gap has the Fermi level there in 4H-SiC, and each defect in its lowest held charge. Atoms keep their numbers in the clean stack, added ones follow those, and z runs across the layers. Each near atom is at its periodic image nearest the defect, so a bond may cross the cell's edge. An IAO charge is an atom's charge in our DFT code's intrinsic atomic orbitals.", "band_edges_eV": {"HSE06": {"4H-SiC": {"valence": 0.0, "conduction": 3.13}, "amorphous Al₂O₃": {"valence": -1.6, "conduction": 3.84}}, "HISS": {"4H-SiC": {"valence": 0.0, "conduction": 3.67}, "amorphous Al₂O₃": {"valence": -1.91, "conduction": 4.59}}, "TASK": {"4H-SiC": {"valence": 0.0, "conduction": 2.96}, "amorphous Al₂O₃": {"valence": -1.37, "conduction": 4.75}}, "r²SCAN": {"4H-SiC": {"valence": 0.0, "conduction": 2.6}, "amorphous Al₂O₃": {"valence": -1.2, "conduction": 3.17}}, "G₀W₀ from HSE06, in the bulk crystal, on HSE06's scale, with no like correction to the defect's levels": {"known_error": "G₀W₀'s edges aren't shown to be better than the hybrids'. It has no vertex terms or vibrations, its gap of Si is 1.41 eV, or 26% over the 1.12 measured at room temperature, and a start from r²SCAN made seven crystals' gaps 6 to 15% narrower.", "4H-SiC": {"valence": -0.68, "conduction": 3.01}}}, "reaction_energy_at_mid-gap_eV": {"exchanging atoms with α-rhombohedral B and Si": {"HSE06": -0.33, "HISS": -0.16, "r²SCAN": -0.33}}, "effect on the gap of 4H-SiC": {"bare, it has a deep level in the gap; with the passivant, it is neutral across the gap": ["HSE06", "HISS", "r²SCAN"]}, "lowest_held_charges_as_the_Fermi_level_rises_through_that_gap": {"bare": {"HSE06": ["+1", "0", "−1"], "HISS": ["+1", "0", "−1"], "TASK": ["+1", "0", "−1"], "r²SCAN": ["+1", "0", "−1"]}, "passivated": {"HSE06": ["0"], "HISS": ["0"], "r²SCAN": ["0"]}}, "charge_transition_levels_eV": {"bare": {"+1/0": {"HSE06": 1.66, "HISS": 1.97, "TASK": 1.33, "r²SCAN": 1.14}, "0/−1": {"HSE06": 2.52, "HISS": 3.01, "TASK": 2.25, "r²SCAN": 2.12}}, "passivated": "No deep level was found."}, "agreement_of_the_functionals": {"all_give_the_reaction_with_the_elements_one_sign": true, "all_give_one_effect_on_the_gap": true}, "bare_at_mid-gap_in_HSE06": [{"charge": "+1", "net_spin_moment_mu_B": 0, "atoms": [{"atom": "Si136", "bonds_angstrom": {"C133": 1.804, "C121": 1.808, "C122": 1.813}, "bond_angles_degrees": [118.8, 119.0, 119.8], "iao_charge": 1.21, "iao_charge_in_the_clean_stack": 0.94}], "largest_move_of_a_host_atom_angstrom": {"within 5 Å": 0.39, "beyond": 0.1}, "localised_orbitals": [{"eV": 2.63, "spin": "both", "filling": 0.0, "share_on_the_near_atoms": 0.69, "largest_shares": {"Si136": 0.38}}], "included_correction_for_periodic_images_eV": 0.11}], "passivated_in_HSE06": [{"charge": "0", "net_spin_moment_mu_B": 0, "atoms": [{"atom": "B286", "bonds_angstrom": {"C133": 1.633, "C121": 1.638, "C122": 1.649}, "bond_angles_degrees": [119.0, 119.1, 119.7], "iao_charge": 0.25}], "new_bonds_angstrom": {"C121–B286": 1.64, "C122–B286": 1.65, "C133–B286": 1.63}, "largest_move_of_a_host_atom_angstrom": {"within 5 Å": 0.17, "beyond": 0.08}, "included_correction_for_periodic_images_eV": 0.0, "near_atoms_angstrom": {"B286": [0.0, 0.0, 0.0], "C133": [-1.18, 1.11, -0.17], "C121": [-0.37, -1.59, -0.15], "C122": [1.58, 0.47, -0.11], "Si106": [-0.41, -1.71, -2.06], "C91": [0.01, 0.0, -2.71], "Si118": [-1.27, 1.22, -2.07], "Si107": [1.71, 0.5, -2.05], "Si150": [-2.11, -2.17, 0.39], "Si148": [-0.85, 2.91, 0.43], "Si145": [-2.96, 0.7, 0.39], "Si137": [2.96, -0.7, 0.46], "Si140": [0.86, -2.92, 0.46], "Si138": [2.12, 2.2, 0.45], "C128": [2.57, -2.44, -0.14], "C123": [0.86, 3.45, -0.13], "O165": [-2.04, -2.14, 2.03]}}], "charges_tried_and_not_held_with_the_passivant": {"r²SCAN": {"+2": "a hole lay in the stack's own filled states, wholly or in part", "−2": "the charge or a change of bonds went elsewhere in the stack"}}, "run_times": ["r²SCAN relaxation in our DFT code, 4 runs (284 to 285 atoms): 49 to 144 s each on 16 vCPUs (AMD EPYC, Intel Xeon).", "search of the defect's forms with the learned potential PET-MAD, 2 runs (284 atoms): 227 to 246 s each on 16 vCPUs (AMD EPYC, Intel Xeon).", "r²SCAN single point with a search for lower states in our DFT code, 4 runs (284 to 285 atoms): 80 to 188 s each on 16 vCPUs (AMD EPYC, Intel Xeon).", "r²SCAN rough single points on the proposed forms in our DFT code, 3 runs (284 atoms): 24 to 108 s each on 16 vCPUs (Intel Xeon, Intel Xeon 6975P-C).", "HSE06 relaxation in our DFT code, 4 runs (284 to 285 atoms): 221 to 498 s each on 16 vCPUs (AMD EPYC, Intel Xeon).", "HSE06 single point with a search for lower states in our DFT code, 4 runs (284 to 285 atoms): 27 to 33 s each on one H200.", "HISS single point with a search for lower states in our DFT code, 4 runs (284 to 285 atoms): 42 to 75 s each on one H200.", "TASK single point with a search for lower states in our DFT code, 4 runs (284 to 285 atoms): 85 to 163 s each on 16 vCPUs (AMD EPYC, Intel Xeon).", "r²SCAN relaxation in our DFT code, 4 runs (284 atoms): 10 to 17 s each on one H100.", "r²SCAN single point with a search for lower states in our DFT code (284 atoms): 14 s on one H100.", "HSE06 relaxation in our DFT code (284 atoms): 18 s on one H100.", "HSE06 single point with a search for lower states in our DFT code (284 atoms): 34 s on one H100.", "HISS single point with a search for lower states in our DFT code (284 atoms): 46 s on one H100."]}